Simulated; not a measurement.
{"formula": "C14H9CuN6S", "space_group": "Ama2", "property": "spin–orbit splittings at the band edges", "method": {"name": "r²SCAN with spin–orbit coupling", "program": "dft", "known_error": "In our tests on 11 semiconductors with no atom heavier than tellurium, r²SCAN's split-off energies were typically 5% under the measured ones (in Carrier and Wei, arXiv:cond-mat/0403409), while its gaps are usually too narrow, and its spin splittings have had only one test against measurement (Sakano et al., arXiv:1205.3005)."}, "notes": ["The bands, and so the gap, were made self-consistent with spin–orbit coupling, with no atom moved.", "Coordinates of k are in the reciprocal axes of the conventional cell.", "The remaining notes are on the crystal's structure and ground state.", "r²SCAN+rVV10 puts Cu's and Ag's filled d levels too high, so such a compound's gap is typically 0.6 to 1.1 eV too narrow, and can close."], "caution": "Some of these results are doubtful; see the notes after them.", "structure": {"cell": {"a": 20.461, "b": 8.796, "c": 7.277}, "sites": [["Cu", "4b", 0.25, 0.0034, 0.0085], ["C", "4a", 0, 0, 0.149], ["C", "4b", 0.25, 0.1745, 0.6526], ["C", "8c", 0.0385, 0.4078, 0.3827], ["C", "8c", 0.083, 0.3053, 0.2838], ["C", "8c", 0.092, 0.3148, 0.0939], ["C", "8c", 0.1184, 0.1953, 0.3793], ["C", "8c", 0.1368, 0.2201, 0.0095], ["C", "8c", 0.1614, 0.1034, 0.2839], ["N", "4a", 0, 0, 0.7847], ["N", "4b", 0.25, 0.3045, 0.6156], ["N", "8c", 0.0397, 0.4021, 0.5671], ["N", "8c", 0.172, 0.1164, 0.1024], ["H", "4a", 0, 0, 0.2984], ["H", "8c", 0.0651, 0.3975, 0.014], ["H", "8c", 0.1128, 0.1828, 0.5263], ["H", "8c", 0.1461, 0.2277, 0.863], ["H", "8c", 0.1892, 0.0163, 0.3546], ["S", "4b", 0.25, -0.0078, 0.6972]], "relaxed_in": "r²SCAN+rVV10", "starting_structure": "a measured one from the Crystallography Open Database"}, "values": {"r²SCAN_gap_without_the_coupling_eV": 0.58, "r²SCAN_gap_with_the_coupling_eV": 0.58, "valence_top_at": "zone-boundary point k = (0, 1, 0)", "conduction_bottom_at": "zone-boundary point k = (0, 1, 0)", "valence_spin_splitting_meV": 3, "valence_spin_splitting_coefficient_α_eV_Å": 0.09, "conduction_spin_splitting_meV": 0, "conduction_spin_splitting_coefficient_α_eV_Å": "under 0.05"}, "ground_state": {"method": "r²SCAN+rVV10", "program": "dft", "energy_above_hull_meV_per_atom": 235, "magnetic_order": "none"}, "notes_on_the_results": {"notes": ["r²SCAN's gap with the coupling, 0.58 eV, is well under HSE06's with spin–orbit coupling, 1.40, which can make the spin splittings many times too large.", "Without the coupling, neither edge is a threefold level that lies clear of the other bands, so no split-off energy is given.", "Spins at the valence edge: the band's two branches lie 2.8 meV apart. The edge lies 0.015 Å⁻¹ from the zone-boundary point k = (0, 1, 0), where time reversal makes them meet, and under 1 meV higher than the band there. Near that point they part by 2αk, with a linear coefficient α of 0.09 eV Å along [0 1 0] and next to nothing across it. The spins keep mostly to one axis, along [1 0 0]. Their component along it makes up 98% of their squared length, with each direction of k weighted by its splitting squared. Rashba's pattern makes up 64% of the spins' squared length, with the same weights.", "Spins at the conduction edge: the band's two branches lie within 1 meV of each other. Near the zone-boundary point k = (0, 1, 0) they have no splitting that is linear in k, or one with a coefficient under 0.05 eV Å. The fit gives about 0.028, which is too small to be resolved here."]}, "run_times": {"this_property": ["r²SCAN single point (62 atoms, 16 k-points): 28 s on 4 vCPUs (AMD EPYC).", "r²SCAN single point (62 atoms, 72 k-points): 32 s on 16 vCPUs (AMD EPYC).", "r²SCAN single point with band energies, 2 runs (62 atoms, 48 k-points): 23 s (bands at 5 k-points) and 42 s (bands at 57 k-points) on 16 vCPUs (AMD EPYC).", "r²SCAN+SOC single point with band energies (62 atoms, 24 k-points, with a search for the band edges over many further k-points): 3.1 min on 16 vCPUs (AMD EPYC).", "Together these used 78 vCPU-minutes."]}}